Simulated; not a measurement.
{"material": "amorphous SiO₂/largely crystalline HfO₂ with an oxide layer of Ho, at 10.9×10¹⁴ cations/cm²", "family": "thinner and thicker dipole layers between amorphous silica and largely crystalline hafnia", "design": {"dopant": "Ho", "codopant": null, "share": 50, "cations": 12}, "added_cations_1e14_per_cm2": {"Ho": 10.88}, "method": "Learned potentials made this structure. NEP89 quenched the two films, and PET-MAD relaxed them, and then, with every mass set to 25 u, melted the middle of the stack at 5000 K, held it at 3200 K for 4.5 ps, cooled it to 1400 K in 9 ps and then to 100 K, and relaxed it. r²SCAN in our DFT code at 500 eV (PAW, Γ point, dipole correction) then relaxed it for up to 12 steps, towards 0.12 eV/Å. Atoms tagged 0 stayed where the potentials put them, and those tagged 2 moved as one body. The undoped stacks' and crystalline oxides' values were calculated beforehand in our DFT code, with the same PAW files. A threshold shift is the vacuum step of a blank, which is the same stack with a layer of HfO₂, less this stack's. The learned potential is poor for open 4f shells, so it melted Y in place of Ho, and only the DFT relaxation tells the two apart. There Ho is trivalent, with its 4f electrons held in the core, so their levels are left out of the gap. The blank's layer has as many cations as this one. What HSE06 adds to the blank is taken from a blank with eight. No cell was tested for whether bonds still join the silica to the hafnia.", "check_against_measurements": "At this dose the method failed its check. With La, Al and Y, mean shifts from the blank were 0.37 V off, where predicting no shift gives 0.29, though the three came out in the measured order. From the stack with no layer, which wasn't the check's zero, they were 0.20 V off. The measured values were interpolated or scaled from other doses, and the other elements and quantities are unchecked at this one. No measured shift was compared for Ho.", "limits": "There is no silicon channel, gate metal or fixed charge, and the layer was put at the interface by hand. The potentials have no explicit long-range electrostatics. PET-MAD's energies favour large dipoles more than r²SCAN's do, so it probably exaggerates differences between layers. The slab's free faces can set its gap. The melt's height is fixed by an assumed volume for each oxide, which the added thickness mostly repeats.", "note": "This is one small glass. Its step scatters from glass to glass by 0.6 to 1.2 V, depending on the layer, so only the mean of many is a prediction. A state's shares are as our DFT code divides it among the atoms, and another division would give other shares.", "caution": "Some of these results are doubtful; see the notes after them.", "zero_of_the_shifts": "The blank only adds HfO₂ to HfO₂, which should shift nothing, yet its vacuum step lies 0.41 ± 0.05 V from that of the stack with no layer, for an unknown cause. So the zero of these shifts is unsure by about that much, and those from the blank were mostly more negative than the measured ones.", "threshold_shift_of_all_cells_V": {"mean": -0.715, "standard_error": 0.075, "cells": 128, "mean_from_the_stack_with_no_layer": -0.305}, "r2SCAN": {"vacuum_step_hafnia_less_silica_eV": 0.015, "slab_gap_eV": 4.118, "highest_filled_state_shares": {"O": 0.96, "Si": 0.0, "Hf": 0.04, "Ho": 0.0}, "lowest_empty_state_shares": {"O": 0.72, "Si": 0.15, "Hf": 0.03, "Ho": 0.1}, "threshold_shift_V": -1.688, "largest_force_left_eV_per_angstrom": 0.087, "dopants": {"Ho": {"effective_coordination_number": 5.59, "oxygen_bond_angstrom": 2.257, "share_of_its_oxygens_on_Si": 0.53, "share_of_its_oxygens_on_Hf": 0.49}}, "Si_O_Si_bridges": 38, "oxygens_on_one_Si": 20, "O_O_bonds": 0}, "structure_from_the_learned_potentials": {"cell_angstrom": [10.5, 10.5, 30.0], "elements": "O O O O O Si Si O Si Si Si Si O O O O O O Si O O O Si O Si Si O Si Si O O O O O O Si O O O O Si O O O O Si Si Si O O O Si Si Si O O O O O O O Si O O O Si O O Si Si O O Hf O O O Hf Hf O O O O Hf O O Hf O O Hf O Hf O O O Hf O O O O O Hf Hf O O O O O O O Hf O O O O O O O Hf Hf Hf Hf O O O O O Hf O O Hf Hf O O Hf Hf O O Hf Hf O Hf Hf O O O Ho O O Ho O Ho O O O Ho O O O O Ho Ho O Ho O Ho Ho Ho O Ho O O Ho O O", "tags": "000111011101001011000011101100111010001100010100101011000010011110001111122112112121112111222211122221122222211211121122211122222212112112111221111111111111111111111111111111", "positions_angstrom": [[0.65, 7.372, 8.507], [7.923, 1.244, 8.735], [8.606, 9.774, 5.722], [9.143, 1.771, 12.689], [4.697, 9.129, 11.786], [7.622, 6.934, 9.927], [7.054, 9.508, 6.165], [4.889, 4.784, 10.146], [8.139, 2.821, 9.128], [6.267, 4.41, 10.929], [3.577, 5.791, 7.097], [3.16, 7.683, 15.348], [9.646, 9.429, 8.03], [1.666, 3.479, 5.17], [9.078, 7.673, 10.04], [0.365, 2.667, 7.269], [0.718, 1.307, 11.163], [3.39, 6.812, 10.764], [6.63, 6.561, 6.9], [2.725, 1.775, 6.792], [2.504, 6.864, 6.498], [7.392, 6.573, 8.345], [1.081, 1.48, 16.401], [5.652, 1.661, 15.406], [6.565, 2.923, 15.892], [6.426, 0.661, 8.473], [5.438, 0.345, 9.732], [10.093, 2.417, 11.528], [10.016, 9.482, 6.462], [9.395, 3.806, 5.398], [9.436, 2.928, 10.131], [7.467, 5.531, 10.71], [5.112, 1.204, 12.19], [0.58, 0.2, 6.279], [7.109, 2.593, 17.401], [1.262, 1.297, 7.282], [8.175, 3.65, 7.711], [7.003, 2.709, 5.471], [6.864, 3.144, 10.076], [2.25, 4.46, 10.805], [0.353, 3.848, 6.122], [1.536, 0.612, 8.71], [5.041, 6.431, 7.189], [2.946, 10.49, 10.857], [3.737, 4.37, 6.352], [6.131, 8.397, 12.21], [5.783, 1.675, 5.781], [3.136, 2.977, 5.787], [0.924, 1.523, 14.73], [4.432, 2.27, 5.054], [3.324, 7.426, 13.757], [7.929, 3.869, 6.124], [3.38, 5.389, 10.068], [1.462, 0.242, 10.244], [6.676, 9.743, 7.738], [6.801, 7.912, 5.995], [5.627, 1.62, 7.415], [6.175, 0.134, 5.339], [4.045, 8.91, 15.897], [0.434, 5.36, 6.739], [0.163, 8.031, 6.045], [10.212, 8.459, 9.219], [0.687, 9.277, 10.301], [5.994, 4.161, 12.486], [6.025, 7.246, 13.361], [0.928, 6.899, 6.951], [2.892, 5.455, 8.529], [7.207, 5.324, 6.014], [4.615, 0.16, 11.125], [1.644, 4.751, 12.286], [0.97, 6.236, 12.487], [1.575, 7.63, 15.774], [10.246, 2.826, 19.78], [1.527, 0.301, 22.934], [10.271, 8.406, 24.944], [6.763, 6.663, 21.371], [6.699, 8.366, 18.764], [3.274, 1.718, 23.417], [10.231, 9.496, 20.918], [10.234, 1.476, 21.315], [6.776, 0.348, 24.888], [8.078, 0.107, 15.066], [10.272, 6.966, 23.42], [0.803, 8.831, 13.307], [5.622, 4.351, 19.089], [8.483, 5.479, 20.853], [5.023, 8.081, 23.13], [3.324, 9.46, 21.199], [1.512, 0.096, 20.8], [3.334, 4.026, 17.668], [5.024, 9.554, 24.518], [8.534, 5.552, 22.934], [3.273, 0.349, 24.89], [8.52, 8.078, 23.132], [3.096, 2.84, 19.255], [3.286, 1.486, 21.193], [10.478, 0.263, 16.65], [6.77, 8.407, 24.946], [5.023, 2.832, 23.127], [6.775, 5.597, 24.889], [5.024, 4.304, 24.517], [1.554, 5.394, 20.776], [0.041, 5.236, 15.138], [10.276, 5.598, 24.894], [3.274, 5.599, 24.892], [3.274, 8.408, 24.944], [8.535, 0.301, 22.934], [1.526, 5.551, 22.935], [10.276, 0.346, 24.892], [0.309, 7.085, 14.308], [3.368, 4.236, 20.682], [8.524, 2.83, 23.132], [3.312, 6.713, 21.307], [1.24, 4.103, 19.167], [6.772, 7.015, 16.956], [1.523, 8.079, 23.133], [0.361, 2.94, 16.776], [3.295, 8.09, 19.737], [3.272, 6.969, 23.419], [6.771, 6.968, 23.42], [1.524, 9.554, 24.519], [4.676, 9.477, 18.956], [10.256, 4.204, 21.192], [5.03, 6.924, 19.242], [5.028, 0.305, 22.933], [10.276, 3.157, 24.941], [8.524, 9.553, 24.519], [6.772, 3.158, 24.943], [1.526, 2.829, 23.13], [1.526, 4.303, 24.519], [8.517, 10.497, 20.774], [3.276, 3.157, 24.943], [6.708, 9.473, 20.567], [5.189, 5.454, 20.824], [6.773, 1.72, 23.418], [10.33, 6.698, 21.104], [8.574, 1.51, 19.336], [8.527, 4.303, 24.518], [4.948, 0.223, 20.744], [4.956, 1.667, 19.13], [6.822, 2.813, 19.591], [10.275, 1.716, 23.417], [5.025, 5.554, 22.933], [6.706, 1.456, 21.201], [7.9, 2.956, 14.934], [2.448, 8.218, 11.956], [2.753, 4.498, 13.408], [9.154, 8.015, 14.831], [8.364, 0.523, 17.271], [8.586, 9.389, 18.814], [7.06, 8.539, 15.141], [5.878, 4.394, 15.727], [8.132, 6.792, 19.252], [6.649, 7.95, 10.729], [1.48, 5.186, 17.108], [6.985, 9.559, 12.961], [1.704, 9.255, 19.231], [2.576, 1.244, 16.95], [3.621, 6.205, 15.912], [6.895, 1.299, 13.437], [4.693, 5.377, 13.823], [1.949, 6.613, 19.12], [10.098, 10.26, 14.344], [8.595, 4.102, 19.18], [10.042, 3.252, 14.556], [4.516, 0.245, 17.011], [4.965, 5.517, 17.421], [6.59, 9.683, 17.145], [8.385, 5.55, 17.446], [6.882, 4.139, 21.15], [10.228, 6.36, 17.646], [10.36, 7.966, 19.199], [1.414, 1.606, 19.398], [0.339, 3.653, 12.366]]}, "structure_after_r2SCAN": {"cell_angstrom": [10.5, 10.5, 30.0], "elements": "O O O O O Si Si O Si Si Si Si O O O O O O Si O O O Si O Si Si O Si Si O O O O O O Si O O O O Si O O O O Si Si Si O O O Si Si Si O O O O O O O Si O O O Si O O Si Si O O Hf O O O Hf Hf O O O O Hf O O Hf O O Hf O Hf O O O Hf O O O O O Hf Hf O O O O O O O Hf O O O O O O O Hf Hf Hf Hf O O O O O Hf O O Hf Hf O O Hf Hf O O Hf Hf O Hf Hf O O O Ho O O Ho O Ho O O O Ho O O O O Ho Ho O Ho O Ho Ho Ho O Ho O O Ho O O", "tags": "000111011101001011000011101100111010001100010100101011000010011110001111122112112121112111222211122221122222211211121122211122222212112112111221111111111111111111111111111111", "positions_angstrom": [[0.65, 7.372, 8.507], [7.923, 1.244, 8.735], [8.606, 9.774, 5.722], [9.084, 1.852, 12.47], [4.662, 9.156, 11.62], [7.616, 6.946, 9.904], [7.054, 9.508, 6.165], [4.949, 4.595, 9.867], [8.19, 2.812, 9.109], [6.253, 4.395, 10.832], [3.577, 5.791, 7.097], [3.244, 8.052, 15.035], [9.646, 9.429, 8.03], [1.666, 3.479, 5.17], [9.085, 7.65, 10.04], [0.365, 2.667, 7.269], [0.727, 1.34, 11.164], [3.637, 6.546, 10.954], [6.63, 6.561, 6.9], [2.725, 1.775, 6.792], [2.504, 6.864, 6.498], [7.392, 6.573, 8.345], [0.983, 1.436, 16.051], [5.653, 1.95, 15.046], [6.53, 3.256, 15.475], [6.426, 0.661, 8.473], [5.419, 0.381, 9.7], [10.119, 2.501, 11.424], [10.016, 9.482, 6.462], [9.395, 3.806, 5.398], [9.564, 2.97, 9.97], [7.422, 5.554, 10.687], [4.964, 1.294, 12.114], [0.58, 0.2, 6.279], [7.07, 3.02, 16.984], [1.262, 1.297, 7.282], [8.175, 3.65, 7.711], [7.003, 2.709, 5.471], [6.994, 3.1, 10.164], [2.304, 4.361, 10.77], [0.353, 3.848, 6.122], [1.536, 0.612, 8.71], [5.041, 6.431, 7.189], [2.908, 10.474, 10.785], [3.737, 4.37, 6.352], [6.131, 8.522, 12.037], [5.783, 1.675, 5.781], [3.136, 2.977, 5.787], [0.79, 1.697, 14.41], [4.432, 2.27, 5.054], [3.366, 7.617, 13.486], [7.929, 3.869, 6.124], [3.469, 5.25, 10.039], [1.424, 0.258, 10.239], [6.676, 9.743, 7.738], [6.801, 7.912, 5.995], [5.627, 1.62, 7.415], [6.175, 0.134, 5.339], [4.124, 9.314, 15.46], [0.434, 5.36, 6.739], [0.163, 8.031, 6.045], [10.195, 8.453, 9.212], [0.655, 9.295, 10.262], [5.835, 4.228, 12.352], [6.067, 7.414, 13.21], [0.928, 6.899, 6.951], [2.892, 5.455, 8.529], [7.207, 5.324, 6.014], [4.552, 0.213, 11.069], [1.628, 4.822, 12.191], [0.965, 6.33, 12.251], [1.651, 7.904, 15.428], [10.338, 3.281, 19.154], [1.608, 0.847, 22.441], [10.352, 8.952, 24.451], [6.825, 7.2, 20.853], [6.794, 8.794, 18.438], [3.356, 2.264, 22.925], [10.345, 10.038, 20.482], [10.31, 2.024, 20.787], [6.857, 0.894, 24.396], [8.094, 0.38, 14.702], [10.354, 7.512, 22.928], [0.851, 8.936, 13.003], [5.362, 4.587, 18.804], [8.579, 5.988, 20.335], [5.104, 8.627, 22.638], [3.405, 9.982, 20.74], [1.618, 0.629, 20.332], [3.403, 4.424, 17.15], [5.105, 10.1, 24.026], [8.616, 6.098, 22.442], [3.355, 0.895, 24.397], [8.602, 8.624, 22.64], [3.275, 3.394, 18.853], [3.417, 2.024, 20.74], [10.501, 0.106, 16.174], [6.851, 8.953, 24.454], [5.104, 3.378, 22.634], [6.856, 6.143, 24.397], [5.105, 4.85, 24.025], [1.566, 5.882, 20.296], [-0.076, 5.463, 15.051], [10.358, 6.144, 24.401], [3.355, 6.145, 24.399], [3.356, 8.954, 24.452], [8.616, 0.847, 22.442], [1.607, 6.097, 22.442], [10.357, 0.892, 24.399], [0.293, 7.294, 14.063], [3.324, 4.772, 20.31], [8.605, 3.376, 22.639], [3.404, 7.244, 20.838], [1.303, 4.624, 18.602], [6.867, 7.302, 16.504], [1.604, 8.625, 22.641], [-0.051, 2.657, 16.613], [3.382, 8.582, 19.29], [3.353, 7.515, 22.926], [6.852, 7.514, 22.928], [1.605, 10.1, 24.027], [4.789, 9.87, 18.531], [10.305, 4.709, 20.589], [5.119, 7.308, 18.769], [5.11, 0.851, 22.441], [10.357, 3.703, 24.449], [8.605, 10.099, 24.027], [6.853, 3.704, 24.45], [1.608, 3.375, 22.637], [1.607, 4.849, 24.026], [8.63, 11.02, 20.322], [3.357, 3.703, 24.451], [6.798, 9.984, 20.145], [5.23, 5.947, 20.393], [6.854, 2.266, 22.926], [10.407, 7.241, 20.622], [8.628, 1.981, 18.853], [8.608, 4.849, 24.026], [5.029, 0.703, 20.28], [4.985, 2.017, 18.61], [6.899, 3.284, 19.121], [10.356, 2.262, 22.925], [5.106, 6.1, 22.44], [6.771, 1.988, 20.716], [7.85, 3.241, 14.51], [2.47, 8.181, 11.697], [2.635, 4.676, 13.413], [9.132, 8.227, 14.48], [8.487, 0.9, 16.852], [8.674, 9.872, 18.436], [7.051, 8.835, 14.877], [5.795, 4.687, 15.266], [8.258, 7.276, 18.755], [6.627, 8.014, 10.572], [1.726, 5.884, 16.801], [6.967, 9.757, 12.661], [1.803, 9.756, 18.789], [2.514, 1.354, 16.48], [3.747, 6.658, 15.732], [6.873, 1.509, 13.159], [4.617, 5.62, 13.562], [2.064, 7.104, 18.655], [10.046, 10.432, 13.906], [8.634, 4.602, 18.587], [9.984, 3.444, 14.452], [4.556, 0.64, 16.633], [5.164, 5.816, 17.044], [6.682, 10.035, 16.785], [8.657, 6.086, 16.9], [6.993, 4.688, 20.6], [10.391, 7.025, 17.205], [10.452, 8.539, 18.759], [1.581, 2.134, 18.947], [0.3, 3.76, 12.262]]}, "notes_on_the_results": {"known_limit": "Where our DFT code holds a lanthanide's 4f shell in the core, it uses pslibrary's PAW files with an added f projector. That projector was set by agreement with VASP, so a repeat in VASP isn't wholly independent. "}, "run_times": ["melt and quench of 2 cells with the learned potential PET-MAD, 64 runs (174 atoms): 2,765 to 5,926 s each on 4 vCPUs (AMD EPYC, Intel Xeon).", "r²SCAN relaxation in our DFT code, 128 runs (174 atoms): 174 to 1,104 s each on 16 vCPUs (AMD EPYC, Intel Xeon).", "HSE06 single point in our DFT code, 4 runs (174 atoms): 585 to 1,023 s each on 16 vCPUs (AMD EPYC, Intel Xeon)."]}